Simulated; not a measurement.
{"formula": "Li3Al2RhO6", "space_group": "C2/m", "property": "electric field gradients and quadrupole couplings", "method": {"name": "r²SCAN", "program": "dft", "known_error": "In our tests on 74 crystals, 83 quadrupole couplings of various elements lay typically 10% from the measured ones, and within 25% four times in five, though small ones can be far off."}, "notes": ["The gradients are for atoms at rest. Vzz is the tensor's principal value of largest size. A coupling is the size of eQVzz/h, for the isotope's tabulated quadrupole moment Q (Stone, IAEA, INDC(NDS)-0833, 2021). A site's number counts its element's sites in the structure's order.", "The remaining notes are on the crystal's structure and ground state.", "In our tests on compounds of Rh, Ir, Pd, Pt or Au with oxygen or a halogen, the gap in r²SCAN was typically 30 to 50% narrower than HSE06's, which may itself be too wide."], "values": {"sites": {"Li1": {"Vzz_1e21_V_per_m2": 0.054, "asymmetry": 0.42, "isotope": "7Li", "quadrupole_coupling_size_MHz": 0.052, "highest_NQR_line_MHz": 0.027}, "Li2": {"Vzz_1e21_V_per_m2": 0.044, "asymmetry": 0.03, "isotope": "7Li", "quadrupole_coupling_size_MHz": 0.043, "highest_NQR_line_MHz": 0.021}, "Al": {"Vzz_1e21_V_per_m2": 0.44, "asymmetry": 0.34, "Vzz_axis": "at 54° to its shortest bond (to O)", "isotope": "27Al", "quadrupole_coupling_size_MHz": 1.56, "highest_NQR_line_MHz": 0.457}, "Rh": {"Vzz_1e21_V_per_m2": -3.09, "asymmetry": 0.19}, "O1": {"Vzz_1e21_V_per_m2": 6.22, "asymmetry": 0.37, "isotope": "17O", "quadrupole_coupling_size_MHz": 3.85, "highest_NQR_line_MHz": 1.13}, "O2": {"Vzz_1e21_V_per_m2": 6.42, "asymmetry": 0.43, "isotope": "17O", "quadrupole_coupling_size_MHz": 3.97, "highest_NQR_line_MHz": 1.15}}}, "structure": {"cell": {"a": 4.969, "b": 8.612, "c": 5.03, "beta": 109.29}, "sites": [["Li", "2a", 0, 0, 0], ["Li", "4g", 0, 0.3358, 0], ["Al", "4h", 0, 0.167, 0.5], ["Rh", "2d", 0, 0.5, 0.5], ["O", "4i", 0.2201, 0, 0.7217], ["O", "8j", 0.2492, 0.1769, 0.2801]], "relaxed_in": "r²SCAN", "starting_structure": "a calculated one, made by putting other elements into a structure from the Materials Project or the Crystallography Open Database and relaxing it with the learned potential PET-OMat"}, "ground_state": {"method": "r²SCAN", "program": "dft", "energy_above_hull_meV_per_atom": 0, "magnetic_order": "none"}, "notes_on_the_results": {"notes": ["By Löwdin's projections, Al's p orbital along the axis of Vzz holds 0.45 electrons, and the two across it 0.44 each on average. These counts move charge from anions to cations, so they compare only between sites with like neighbours, and to about 0.03 electron. In our tests an imbalance of under 0.2 electron followed the gradient poorly."]}, "run_times": {"this_property": ["r²SCAN single point with electric field gradients (12 atoms, 448 k-points): 14 s on 4 vCPUs (Intel Xeon).", "r²SCAN single point (12 atoms, 448 k-points): 20 s on 4 vCPUs (Intel Xeon).", "Together these used 2.3 vCPU-minutes."]}}